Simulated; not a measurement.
{"formula": "BaSr2PtO6", "space_group": "P2_1/c", "property": "magnetic moments under pressure", "method": {"name": "r²SCAN, from cells of slightly less and more volume with the shape and atoms relaxed, at 0 K", "program": "dft", "known_error": "In our tests of r²SCAN on three strongly magnetic metals, the net moment's fall with pressure was within 12% of the measured one in two of them, but three times too small in YFe₂, and in 29 crystals whose d ln m/d ln V was 1 or more, another meta-GGA found no magnetic order in half, and typically differed by a factor of two in the rest."}, "notes": ["The values leave out spin–orbit coupling.", "The remaining notes are on the crystal's structure and ground state.", "Without a U, r²SCAN can turn an insulating oxide or halide with moments into a metal.", "The magnetic orders were compared without spin–orbit coupling, which is strong on Pt, and can change which is lowest.", "r²SCAN can give a metal moments that are too large, or that the real one lacks, and can choose the wrong order."], "caution": "The crystal's structure or ground state is in some doubt; see the notes after the results.", "structure": {"cell": {"a": 5.852, "b": 6.317, "c": 10.254, "beta": 124.08}, "sites": [["Ba", "2a", 0, 0, 0], ["Sr", "4e", 0.2206, 0.0502, 0.7352], ["Pt", "2d", 0.5, 0, 0.5], ["O", "4e", 0.1855, 0.1632, 0.4631], ["O", "4e", 0.2622, 0.7488, 0.414], ["O", "4e", 0.4046, 0.0779, 0.2895]], "relaxed_in": "r²SCAN", "starting_structure": "a calculated one from the Alexandria database"}, "values": {"log_moment_slope_with_log_volume": 0.02, "hydrostatic_bulk_modulus_GPa": 92.1}, "ground_state": {"method": "r²SCAN", "program": "dft", "energy_above_hull_meV_per_atom": 110, "magnetic_order": "ferromagnetic"}, "notes_on_the_results": {"notes": ["With 2% less and more volume (steps of 0.02 in ln V), and the shape and atoms relaxed, in the same magnetic order, the pressure changes by +1.95 and −1.73 GPa, which is a bulk modulus of 92.1 GPa. Each 1% of volume changes a by 0.19%, b by 0.30% and c by 0.42%, and the angles too.", "The integral of the spin density's size, which is 0.21 μB per atom, changes by −0.04% when squeezed and by +0.04% when stretched, so d ln m/d ln V is 0.02. The net moment doesn't change.", "The remaining notes are on the crystal's structure and ground state.", "Spin–orbit coupling takes the ground state's density of states at the Fermi level from 0.46 to 0.23 per eV per atom.", "By the formula's charges, its Pt has four 5d electrons, and in an octahedron spin–orbit coupling usually leaves such an ion with no moment (J = 0). So the real crystal may well have no moments on Pt, and no order of them. In our tests K₂OsBr₆ and Ba₂YIrO₆ kept their moments even with the coupling, though both are really non-magnetic (Warzanowski et al., doi:10.1103/PhysRevB.108.125120, 2023; and Hammerath et al., arXiv:1707.06027, 2017)."]}, "run_times": {"this_property": ["r²SCAN relaxation in a fixed cell, 7 runs (20 atoms, 280 k-points, spin-polarised): from 74 s (4 steps) to 2.0 min (6 steps) on 16 vCPUs (AMD EPYC), summing to 11 min."]}}